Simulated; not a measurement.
{"formula": "ScRh", "space_group": "Pm-3m", "property": "surface energy and work function", "of": {"face": "(1 0 0)", "terminations": ["Sc, with Rh at 1.60 Å beneath it as cut", "Rh, with Sc at 1.61 Å beneath it as cut"]}, "method": {"name": "r²SCAN on a slab", "program": "dft", "known_error": "In our r²SCAN tests, work functions were 0.2 eV too low on average and up to 0.7 (37 faces of 16 crystals), and five elements' mean surface energies within 21% of measurement; compounds' are untested."}, "notes": ["The surface stress is rough: in our test on one face of a metal, it went from 0.8 to 1.9 N/m with the mesh and the thickness.", "The cut breaks 38.8 Sc–Rh (2.78 Å), 9.7 Rh–Rh (3.21 Å) and 9.7 Sc–Sc (3.21 Å) bonds per nm², for the two new faces together.", "The slab's two sides differ, so its energy and stress are their means, and any pair of numbers is in the order of the terminations.", "The slab is bare and stoichiometric. A learned potential (PET-OMat) chose its cut and starting positions, from which r²SCAN relaxed it, with its middle held. A reconstruction may have been missed, and no other thickness was tried."], "caution": "Some of these results are doubtful; see the notes after them.", "values": {"mean_surface_energy_J_per_m2": 2.36, "work_function_eV": [3.57, 3.95], "mean_tensile_surface_stress_averaged_over_directions_N_per_m": -0.1, "outer_atoms_move_out_from_slab_middle_A": [{"Sc": -0.07}, {"Rh": -0.32}]}, "structure": {"cell": {"a": 3.21}, "sites": [["Sc", "1a", 0, 0, 0], ["Rh", "1b", 0.5, 0.5, 0.5]], "relaxed_in": "r²SCAN", "starting_structure": "a measured one from the Crystallography Open Database", "slab": {"atoms": 10, "thickness_A": 16.1, "surface_cell": {"a": 3.21, "b": 3.21, "gamma": 90.0}}}, "ground_state": {"method": "r²SCAN", "program": "dft", "energy_above_hull_meV_per_atom": 0, "magnetic_order": "none"}, "notes_on_the_results": {"notes": ["The final run, on a finer mesh than the relaxation's, leaves forces of up to 0.08 eV/Å, so the moves are rough.", "Another cut of this face gives 2.11 J/m².", "Another cut of this face gives 2.25 J/m²."]}, "run_times": {"this_property": ["The learned potential PET-OMat, first guess at the structure, which DFT may not use (2 atoms): 9 s on 4 vCPUs (AMD EPYC).", "The learned potential PET-OMat, screening and relaxations of candidate slabs, 3 runs (at most 112 atoms): from 17 s (1 face) to 34 s (7 faces) on 16 vCPUs, summing to 70 s.", "r²SCAN relaxation in a fixed cell, 6 runs (cell with vacuum): from 14 s (10 atoms, 144 k-points, 4 steps) to 36 s (32 atoms, 40 k-points, 5 steps) on 16 vCPUs (AMD EPYC), summing to 2.0 min.", "r²SCAN single point, 4 runs (cell with vacuum): from 17 s (20 atoms, 144 k-points) to 38 s (32 atoms, 84 k-points) on 16 vCPUs (AMD EPYC), summing to 92 s.", "r²SCAN single point, 7 runs: from 10 s (2 atoms, 6,069 k-points) to 46 s (16 atoms, 144 k-points, cell with vacuum) on 4 vCPUs (AMD EPYC), summing to 3.0 min.", "Together these used 88 vCPU-minutes.", "These runs were for 6 cuts of its faces together."]}}